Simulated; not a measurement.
{"formula": "Na2Co(CO3)2", "space_group": "P-1", "property": "relaxed structure and formation energy", "method": {"name": "r²SCAN+U (U = 2.3 eV on Co)", "program": "dft", "known_error": "On oxides and halides with a U in our tests, it missed measured formation enthalpies by 0.03 eV per atom and volumes by 1% on average. Its competing phases and elements may have used any of our builds. Put on one zero, their energies agreed within 0.13 meV per atom in nine of ten, but about one magnetic run in fifty ended in another state."}, "notes": ["A learned potential took the relaxation's first steps, and DFT finished it. No distortion of lower symmetry was looked for, except any that an order of spins or orbitals brings, so the crystal may be unstable against one.", "The hull is built from a list of measured and predicted phases of these elements, in the same method. Most of those were relaxed by a learned potential and then loosely by DFT, which in a few left the potential's cell as it was.", "The energies of the metals with a U, and of O₂, F₂ and Cl₂, each have a shift that is fitted to measured formation enthalpies.", "A label such as O1 counts that element's sites, in the structure's order.", "The crystal's structure is within 0.1 Å of space group R-3.", "The formation energy is relative to bcc Na, Co's fitted energy, graphite and O₂'s fitted energy.", "Our list of phases has no other structure of this formula, so none was compared.", "Its gap is called direct or indirect in the zone of the magnetic cell, which is twice as large as the crystal's primitive cell and folds its bands.", "In our tests on oxides, the gap in r²SCAN with a U missed measured ones by 0.5 eV on average, and was about as often too wide as too narrow.", "r²SCAN+U can choose the wrong magnetic order, or give one to a crystal that really has none.", "With a U, an order of the d orbitals can distort a crystal far more than it really does."], "caution": "Some of these results are doubtful; see the notes after them.", "structure": {"cell": {"a": 4.921, "b": 4.924, "c": 6.124, "alpha": 66.76, "beta": 66.67, "gamma": 60.18}, "sites": [["Na", "2i", 0.1938, 0.1939, 0.4183], ["Co", "1a", 0, 0, 0], ["C", "2i", 0.4099, 0.4112, 0.7706], ["O", "2i", 0.187, 0.3508, 0.7648], ["O", "2i", 0.3013, 0.8105, 0.2347], ["O", "2i", 0.3498, 0.6997, 0.7652]], "relaxed_in": "r²SCAN+U (U = 2.3 eV on Co)", "before_relaxation": {"source": "a calculated one, made by putting other elements into a structure from the Materials Project or the Crystallography Open Database and relaxing it with the learned potential PET-OMat", "space_group": "R-3", "cell": {"a": 4.991, "c": 16.594}, "sites": [["Na", "6c", 0, 0, 0.1963], ["Co", "3a", 0, 0, 0], ["C", "6c", 0, 0, 0.4086], ["O", "18f", 0.0469, 0.443, 0.2562]]}}, "values": {"formation_energy_eV_per_atom": -1.753, "energy_above_hull_meV_per_atom": 3, "band_gap_eV": 3.49, "gap_is_direct": false, "least_direct_gap_eV": 3.55, "density_g_per_cm3": 3.26, "volume_Å3_per_atom": 10.41, "magnetic_order": "antiferromagnetic", "kind_of_order_is_decided_in_this_method": true, "net_moment_μB_per_formula_unit": 0.0, "dimensions_of_bonding": 3, "is_polar": false, "nearest_neighbours_Å": {"C–O": 1.29, "Co–O": 2.1, "Na–O": 2.3}, "neighbours": {"Na": "6 O at 2.30 to 2.53 Å [3 more O at 3.03 to 3.05 Å]", "Co": "6 O (4 at 2.10 and 2 at 2.11 Å) [CoO₆ octahedron, angles 86 to 94°]", "C": "3 O at 1.29 Å", "O1": "1 C at 1.29 Å, 1 Co at 2.11 Å and 2 Na at 2.30 and 2.51 Å", "O2": "1 C at 1.29 Å, 1 Co at 2.10 Å and 2 Na at 2.31 and 2.52 Å", "O3": "1 C at 1.29 Å, 1 Co at 2.10 Å and 2 Na at 2.30 and 2.53 Å"}, "shortest_distances_of_other_pairs_Å": {"Na–Na": 2.98, "Na–Co": 3.17}, "lowest_mixture_of_other_formulas": [{"formula": "Na2CO3", "space_group": "P2_1/c", "share_of_atoms": 0.545, "formation_energy_eV_per_atom": -1.951, "structure_is_by_analogy": true}, {"formula": "CoCO3", "space_group": "R-3c", "share_of_atoms": 0.455, "formation_energy_eV_per_atom": -1.523, "structure_is_from": "the Materials Project"}], "energy_above_that_mixture_meV_per_atom": 3}, "notes_on_the_results": {"notes": ["The crystal's relaxation began in space group R-3 with 11 atoms in the primitive cell, and didn't keep that symmetry.", "Through its 6 O, Na shares a face with 1 Co, edges with 3 Na, and corners with 3 Co and 6 C. Through its 6 O, Co shares faces with 2 Na, and corners with 6 Na and 6 C. Through its 3 O, C shares corners with 6 Na and 3 Co.", "Occupations of the d shells' natural orbitals, out of 1 for each spin, with U = 2.3 eV on Co: Co, majority 1.00 × 3, 0.99 × 2 and minority 1.00, 0.99, 0.10 × 2, 0.03.", "The electrons with a U may settle in several states, and this is the lowest that a search found in this cell. The orbitals with a U have less symmetry than the starting structure, and the atoms were free to follow."]}, "run_times": {"relaxation_and_ground_state": ["r²SCAN+U single point (11 atoms, 81 k-points, spin-polarised): 12 s on 4 vCPUs (AMD EPYC).", "r²SCAN+U search for the lowest filling of the orbitals, 3 runs (spin-polarised, light settings): from 31 s (22 atoms, 18 k-points) to 85 s (11 atoms, 3×3×3 k-mesh) on 4 vCPUs, summing to 3.0 min.", "r²SCAN+U single point, 17 runs: from 11 s (22 atoms, 24 k-points, spin-polarised, light settings) to 44 s (11 atoms, 81 k-points, spin-polarised) on 4 vCPUs, summing to 6.5 min.", "r²SCAN+U single point, 8 runs (22 atoms, spin-polarised): from 5 s (40 k-points, light settings) to 45 s (168 k-points) on 16 vCPUs, summing to 88 s.", "r²SCAN+U relaxation, 5 runs (11 atoms, spin-polarised): from 9 s (81 k-points, 6 steps) to 21 s (80 k-points, 6 steps) on 16 vCPUs (AMD EPYC), summing to 72 s.", "r²SCAN+U single point with band energies, 3 runs (22 atoms, 168 k-points, spin-polarised): from 13 s (bands at 45 k-points) to 73 s (bands at 190 k-points) on 16 vCPUs, summing to 1.7 min.", "Together these used 1.8 vCPU-hours."]}}